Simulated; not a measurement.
{"formula": "RaNpO3", "space_group": "Imma", "property": "magnetic ground state among collinear orders", "method": {"name": "r²SCAN+U (U = 1 eV on Np)", "program": "dft", "known_error": "Our tests don't give its error for the magnetic order of a compound of Np or Pu, and it can choose the wrong order, or give one to a crystal that really has none."}, "notes": ["The moments are spins alone, and a site's is that within a sphere whose radius is about 0.4 of its atom's shortest bond.", "The values with spin–orbit coupling rest on a further run, with no atom moved and the spins started along c. All the others leave it out. A small change in an actinide's spin doesn't show that the coupling matters little.", "Nearly all the compounds of Ra from which the hull is built are copies of like elements' compounds, so a missing competing phase is likelier than usual.", "The moments on neptunium are the spins alone, without the orbital moment, which opposes the spin and is usually as large or larger. The real moments on neptunium, and their order, may be quite different, or they may vanish.", "With spin–orbit coupling a gap in r²SCAN+U is usually too narrow, so it needn't be nearer the real one than the gap without."], "caution": "Some of these results are doubtful; see the notes after them.", "values": {"magnetic_order": "antiferromagnetic", "kind_of_order_is_decided_in_this_method": true, "net_moment_μB_per_formula_unit": 0.0, "site_moments_μB": {"Np": [2.62, -2.62]}, "with_spin_orbit": {"sizes_of_spin_moments_μB": {"Np": 2.48}}, "without_it_on_the_same_k_points": {"sizes_of_spin_moments_μB": {"Np": 2.62}}, "list_of_orders": [{"order": "the ground state's order (spins opposed in all of the Np–Np pairs at 4.44 Å, all at 4.47 Å and none at 6.30 Å)", "energy_meV_per_magnetic_atom": -9.1}, {"order": "spins opposed in half of the Np–Np pairs at 4.44 Å, all at 4.47 Å and 2/5 at 6.30 Å", "energy_meV_per_magnetic_atom": -7.7}, {"order": "spins opposed in none of the Np–Np pairs at 4.44 Å, all at 4.47 Å and 4/5 at 6.30 Å", "energy_meV_per_magnetic_atom": -6.2}, {"order": "spins opposed in all of the Np–Np pairs at 4.44 Å, half at 4.47 Å and 2/5 at 6.30 Å", "energy_meV_per_magnetic_atom": -6.0}, {"order": "parallel spins", "energy_meV_per_magnetic_atom": 0}]}, "structure": {"cell": {"a": 6.295, "b": 8.879, "c": 6.335}, "sites": [["Ra", "4e", 0, 0.25, 0.4961], ["Np", "4a", 0, 0, 0], ["O", "4e", 0, 0.25, 0.9414], ["O", "8g", 0.25, 0.0315, 0.25]], "relaxed_in": "r²SCAN+U (U = 1 eV on Np)", "starting_structure": "a guess, made by putting other elements into another crystal's structure, with its cell estimated from like compounds, by learned potentials and a fit to DFT's volumes"}, "ground_state": {"method": "r²SCAN+U", "program": "dft", "energy_above_hull_meV_per_atom": 0}, "notes_on_the_results": {"notes": ["By their coarse meshes of k-points, the list's energies can be several meV off.", "The crystal's relaxation began in space group Pnma with 20 atoms in the primitive cell, and ended within 0.03 Å of the higher symmetry of space group Imma.", "Spins are opposed in all of the Np–Np pairs at 4.44 Å and in all at 4.47 Å. The spins form alternating (011) layers, 2.6 Å apart. The pairs that O bridges at over 140° are Np–O–Np at 4.44 Å (161°) and 4.47 Å (166°), all opposed.", "This is the lowest state found from 18 collinear starts. The list's distances and energies, per Np, are from rougher runs with fewer k-points, on the structure relaxed from parallel spins. With the two compared states relaxed and with the full k-points, this state lies 9.1 meV per Np below parallel spins. The list leaves out further states, from −6.0 up.", "The electrons with a U may settle in several states, and this is the lowest that a search found in this cell."]}}